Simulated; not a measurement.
{"formula": "Ag3ZnAl4", "space_group": "Immm", "property": "plasma frequency and Fermi velocity", "method": {"name": "r²SCAN", "program": "The DFT code and BoltzTraP2 26.3.1", "known_error": "In our tests on 28 metals, its plasma frequencies missed the measured ones by 13% in the median and were mostly too high, most of all in the magnets Fe and FeSn, at 1.7 and 2.6 times the measured."}, "notes": ["BoltzTraP2 interpolated the bands from 1773 irreducible k-points. The sums over the Fermi surface are at 300 K, without spin–orbit coupling. The plasma frequency is Drude's, unscreened. All electrons are taken to have one mean free path λ, which isn't calculated. Correlations that make electrons heavier are left out."], "structure": {"cell": {"a": 2.901, "b": 7.245, "c": 13.056}, "sites": [["Ag", "2a", 0, 0, 0], ["Ag", "4j", 0.5, 0, 0.3331], ["Zn", "2c", 0.5, 0.5, 0], ["Al", "8l", 0, 0.3119, 0.3451]], "relaxed_in": "r²SCAN", "starting_structure": "a calculated one from the Alexandria database"}, "values": {"plasma_frequency_eV": 6.08, "rms_fermi_velocity_1e5_m_per_s": 9.43, "resistivity_times_mean_free_path_1e-16_ohm_m2": 13.7, "lowest_plasma_frequency_eV": 5.99, "highest_plasma_frequency_eV": 6.21, "resistivity_times_mean_free_path_along_best_axis_1e-16_ohm_m2": 12.5, "resistivity_times_mean_free_path_along_worst_axis_1e-16_ohm_m2": 15.0}, "ground_state": {"method": "r²SCAN", "program": "dft", "energy_above_hull_meV_per_atom": 83, "magnetic_order": "none"}, "notes_on_the_results": {"notes": ["The plasma frequency is 6.21 eV along b, 6.04 along a and 5.99 along c, with a root mean square of 6.08. On their own k-mesh, these sums have 0.27 states per eV and atom at the Fermi level.", "The resistivity times λ is 12.5 × 10⁻¹⁶ Ω m² along a, 13.7 along b and 15.0 along c, with a harmonic mean of 13.7."]}, "run_times": {"this_property": ["r²SCAN single point with band energies (8 atoms, 320 k-points, bands at 100 k-points): 9 s on 4 vCPUs (AMD EPYC).", "r²SCAN single point with band energies, 7 runs (8 atoms, 320 k-points): from 7 s (bands at 320 k-points) to 20 s (bands at 886 k-points) on 16 vCPUs (Intel Xeon), summing to 84 s.", "BoltzTraP2, band interpolation and Boltzmann transport, 4 runs (8 atoms, 5 bands): from 10 s (250 irreducible k-points) to 20 s (1,773 irreducible k-points) on 4 vCPUs (Intel Xeon), summing to 56 s.", "Together these used 27 vCPU-minutes."]}}